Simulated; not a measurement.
{"formula": "AgAlTeSe", "space_group": "I2_12_12_1", "property": "Seebeck coefficient against doping and temperature", "of": {"carriers": "electrons"}, "method": {"name": "Boltzmann equation at a constant relaxation time, on HSE06's bands with spin–orbit coupling, as our own script fitted them to its levels and r²SCAN's", "program": "The DFT code and BoltzTraP2 26.3.1"}, "notes": ["BoltzTraP2 interpolated the bands from 138 k-points that symmetry leaves distinct, and misses further points near the edges by about 3 meV.", "Each mass is that of one parabolic band with as many electrons and the same conductivity or Seebeck coefficient.", "The values without an axis are for grains of all orientations side by side.", "While one sign of carrier conducts, the coefficient depends on how the relaxation time changes with energy, and not on its length. The second set of values has scattering in proportion to the density of states, which in doped crystals missed measurements by more, nearly always falling short, and sometimes had the wrong sign.", "The highest power factor is sought among the dopings of 10¹⁷ to 10²¹ per cm³ that give the coefficient the carriers' own sign, and leave the Fermi level within 0.5 eV of the gap.", "Doping only moves the Fermi level in the static crystal's bands, which is crude at 10²¹ per cm³. Phonon drag and polarons are left out, and whether the crystal can be so doped or so heated isn't calculated.", "The remaining notes are on the crystal's structure and ground state.", "r²SCAN+rVV10 puts Cu's and Ag's filled d levels too high, so such a compound's gap is typically 0.6 to 1.1 eV too narrow, and can close.", "With spin–orbit coupling a gap in r²SCAN+rVV10 is usually too narrow, so it needn't be nearer the real one than the gap without."], "caution": "Some of these results are doubtful; see the notes after them.", "values": {"net_doping_per_cm3": [1e+18, 1e+19, 1e+20, 1e+21], "seebeck_coefficient_microvolt_per_K": {"300 K": [-269, -104, -28, null], "600 K": [-360, -176, -56, null], "900 K": [-416, -226, -85, null]}, "seebeck_coefficient_with_scattering_by_density_of_states_microvolt_per_K": {"300 K": [-218, -67, -9, null], "600 K": [-304, -125, -20, null], "900 K": [-356, -168, -33, null]}, "seebeck_coefficient_by_axis_microvolt_per_K": {"a": {"300 K": [-269, -104, -28, null], "600 K": [-360, -176, -57, null], "900 K": [-417, -227, -85, null]}, "b": {"300 K": [-269, -104, -29, null], "600 K": [-361, -176, -57, null], "900 K": [-417, -227, -85, null]}, "c": {"300 K": [-268, -104, -28, null], "600 K": [-359, -175, -56, null], "900 K": [-416, -226, -84, null]}}, "conductivity_over_relaxation_time_1e18_per_ohm_m_s": {"300 K": [0.16, 1.5, 11, null], "600 K": [0.15, 1.4, 11, null], "900 K": [0.13, 1.3, 11, null]}, "conductivity_over_relaxation_time_by_axis_1e18_per_ohm_m_s": {"a": {"300 K": [0.15, 1.4, 11, null], "600 K": [0.14, 1.3, 11, null], "900 K": [0.13, 1.3, 10, null]}, "b": {"300 K": [0.15, 1.4, 11, null], "600 K": [0.14, 1.3, 10, null], "900 K": [0.13, 1.2, 10, null]}, "c": {"300 K": [0.17, 1.6, 12, null], "600 K": [0.16, 1.5, 12, null], "900 K": [0.14, 1.4, 11, null]}}, "fermi_level_above_the_conduction_band_bottom_eV": {"300 K": [-0.01, 0.09, 0.37, null], "600 K": [-0.08, 0.06, 0.36, null], "900 K": [-0.18, 0.02, 0.35, null]}, "conductivity_mass_in_electron_masses": {"300 K": [0.18, 0.19, 0.26, null], "600 K": [0.19, 0.2, 0.26, null], "900 K": [0.21, 0.22, 0.27, null]}, "seebeck_mass_in_electron_masses": {"300 K": [0.17, 0.17, 0.2, null], "600 K": [0.18, 0.18, 0.21, null], "900 K": [0.18, 0.19, 0.21, null]}, "highest_power_factor_over_relaxation_time_1e10_W_per_m_K2_s": {"300 K": 1.6, "600 K": 4.5, "900 K": 8.1}, "doping_at_that_power_factor_per_cm3": {"300 K": 6e+18, "600 K": 2e+19, "900 K": 4e+19}, "seebeck_coefficient_at_that_power_factor_microvolt_per_K": {"300 K": -136, "600 K": -134, "900 K": -133}, "gap_of_these_bands_eV": 1.91}, "structure": {"cell": {"a": 6.078, "b": 6.281, "c": 11.382}, "sites": [["Ag", "4c", 0, 0.25, 0.1107], ["Al", "4c", 0, 0.25, 0.6164], ["Te", "4a", 0.7328, 0, 0.25], ["Se", "4b", 0.25, 0.9593, 0]], "relaxed_in": "r²SCAN+rVV10", "starting_structure": "a calculated one, made by putting other elements into a structure from the Materials Project or the Crystallography Open Database and relaxing it with the learned potential PET-OMat"}, "ground_state": {"method": "r²SCAN+rVV10", "program": "dft", "energy_above_hull_meV_per_atom": 27, "magnetic_order": "none"}, "notes_on_the_results": {"notes": ["The bands are r²SCAN's, corrected by a fit to HSE06's own levels at 42 k-points. Near the edges the fit misses a point that is left out of it by about 3 meV, on average.", "The bands have a gap of 1.91 eV, against a gap of 1.49 eV in r²SCAN with spin–orbit coupling.", "Within 0.3 eV of their bottom, the conduction bands have minima at Γ (one valley).", "A null Seebeck coefficient at one doping is where the Fermi level would lie over 0.5 eV beyond the gap, which wasn't calculated."], "on_the_method": {"known_error": "In our only tests with gaps over 1 eV in r²SCAN, on three oxides and TiCoSb, whose gaps reach 2.2 eV, it fell short of all 14 measured coefficients, typically by a third."}}, "run_times": {"this_property": ["r²SCAN single point, 2 runs (8 atoms): 12 s (48 k-points) and 19 s (180 k-points) on 4 vCPUs (AMD EPYC).", "r²SCAN single point with band energies, 2 runs (8 atoms, 48 k-points): 9 s (bands at 4 k-points) and 21 s (bands at 76 k-points) on 4 vCPUs (AMD EPYC).", "r²SCAN+SOC single point with band energies, 3 runs (8 atoms, 48 k-points): from 22 s (bands at 38 k-points) to 25 s (bands at 82 k-points) on 16 vCPUs (AMD EPYC), summing to 69 s.", "r²SCAN+SOC single point with band energies, 3 runs (8 atoms, 48 k-points): from 27 s (bands at 4 k-points) to 30 s (bands at 6 k-points) on 4 vCPUs (AMD EPYC), summing to 85 s.", "Gaussian-process model of a hybrid's correction to the bands, 3 runs: 1 s each on 4 vCPUs (Intel Xeon), summing to 3 s.", "HSE06+SOC single point with band energies, 2 runs (8 atoms, 16 k-points, light settings): 3.5 min (bands at 16 k-points) and 5.2 min (bands at 20 k-points) on 16 vCPUs (AMD EPYC).", "BoltzTraP2, band interpolation and Boltzmann transport (8 atoms, 10 bands, 138 irreducible k-points): 12 s on 4 vCPUs (Intel Xeon).", "BoltzTraP2, band interpolation and search for valleys (8 atoms, 10 bands, 138 irreducible k-points): 9 s on 4 vCPUs (Intel Xeon).", "Together these used 2.8 vCPU-hours."]}}